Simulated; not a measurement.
{"formula": "Cu2NiO2", "space_group": "C2/c", "property": "lattice thermal conductivity", "of": {"temperature_K": 300}, "method": {"name": "the phonons' Boltzmann equation with three-phonon, four-phonon and isotope scattering but none by spins, and wave-like tunnelling between branches, on forces from r²SCAN+U", "program": "The DFT code, phono3py 4.13 and FourPhonon 1.3, with our own scripts for the force constants", "known_error": "In our test of r²SCAN near 300 K on 44 crystals that are bonded in three dimensions, it lay typically 13% above single crystals' measured values and 50% above polycrystals', and one in ten was off by a factor of 2. None of those was a metal or a magnet, or held hydrogen."}, "notes": ["The crystal is taken as perfectly ordered, and any mixing of its elements on one kind of site, as in a solid solution, would usually lower the conductivity, and greatly if their masses differ widely.", "The conductivity is a mean over directions, for the perfect lattice as it is at 0 K, whether or not that survives to this temperature.", "The force constants were fitted to the forces in 70 randomly displaced supercells, with Born charges found by perturbation theory with PBEsol+U, on the crystal as relaxed in that, with a U of 6.2 eV on Ni.", "The forces are those of the antiferromagnetic state that was calculated, at 0 K. Heat that the spins carry is left out, and so is their scattering of phonons. That scattering would lower the lattice's part, above all where the spins are disordered. In our test at 300 K, MnF₂, MnO and MnTe, and NiO and Fe₂O₃ with a U, came out at 0.7 to 1.4 times their measured conductivities, but Cr₂O₃ at 3.4 times.", "The strongest bonds set the cubic forces' share, which says little of a loosely held atom.", "The carriers' medians are weighted by the heat that each mode carries, and that of the free path needn't be the product of the other two. These medians follow whichever modes still carry the heat, so more scattering can raise them.", "The carriers' speed along a direction is only its part that way, and the figures that name no direction are of the mean.", "Branches are counted from the lowest at each wavevector.", "The phonons' mesh has 882 wavevectors, and a listed mode's share of the heat is that of all its equivalent wavevectors together. The modes nearest Γ also stand for the longer waves that the mesh misses, so their shares, and those of the lowest frequencies, depend on the mesh. The four-phonon rates are sampled at random, so the lifetime and share of a mode that is scattered mostly that way can be far off.", "Tunnelling between branches is in the conductivity, and is left out of the shares of the heat and of the medians.", "The grains' walls are taken to scatter every phonon. The values by axis within one grain have the bulk crystal's tunnelling.", "An element's sites are numbered in the order in which the structure lists them.", "The heat capacity and the diffusivity too are the vibrations' alone.", "Wavevectors q are in the reciprocal axes of the conventional cell. After ≡ comes the shortest equivalent one.", "The remaining notes are on the crystal's structure and ground state.", "r²SCAN binds monovalent Cu in oxides too weakly against divalent Cu and the metal, by about 0.1 eV for each Cu atom in our test against measurement. So it makes Cu₂O unstable against CuO and Cu, though the real one is stable.", "In our tests on oxides of divalent Mn or Ni, the gap in r²SCAN with a U was mostly too narrow, by up to 1.8 eV.", "r²SCAN+U can choose the wrong magnetic order, or give one to a crystal that really has none."], "caution": "Some of these results are doubtful; see the notes after them.", "structure": {"cell": {"a": 7.526, "b": 8.29, "c": 5.3, "beta": 130.69}, "sites": [["Cu", "4a", 0, 0, 0], ["Cu", "4c", 0.25, 0.25, 0], ["Ni", "4e", 0, 0.4294, 0.25], ["O", "8f", 0.1989, 0.4183, 0.7332]], "relaxed_in": "r²SCAN+U (U = 2.4 eV on Ni)", "starting_structure": "a calculated one from the Alexandria database"}, "values": {"conductivity_W_per_m_K": 5.5, "conductivity_by_axis_W_per_m_K": {"a": 4.5, "b": 3.2, "c": 6.7}, "principal_conductivities_W_per_m_K": [3.2, 4.5, 8.7], "isotopically_pure_conductivity_W_per_m_K": 5.6, "conductivity_in_100_nm_grains_W_per_m_K": 4.2, "conductivity_by_axis_within_one_100_nm_grain_W_per_m_K": {"a": 3.4, "b": 2.4, "c": 5.2}, "frequency_below_which_heat_is_carried_in_100_nm_grains_cm-1": {"50%": 69, "90%": 227}, "percent_of_heat_by_the_lowest_three_branches_in_100_nm_grains": 57, "lattice_thermal_diffusivity_mm2_per_s": 2.0, "isochoric_heat_capacity_MJ_per_m3_K": 2.69, "heat_carriers": {"median_free_path_nm": 15, "median_speed_km_per_s": 2.0, "median_lifetime_ps": 6.8, "percent_of_heat_capacity_that_carries_half_the_heat": 2.8}, "heat_carriers_along_the_best_direction": {"median_speed_km_per_s": 1.9, "median_lifetime_ps": 6.1, "percent_of_heat_capacity_that_carries_half_the_heat": 2.3}, "heat_carriers_along_the_worst_direction": {"median_speed_km_per_s": 1.2, "median_lifetime_ps": 7.4, "percent_of_heat_capacity_that_carries_half_the_heat": 1.1}, "frequency_below_which_heat_is_carried_cm-1": {"50%": 54, "90%": 214}, "percent_of_heat_by_frequency_cm-1": {"0 to 50": 45, "50 to 100": 26, "100 to 150": 10, "150 to 200": 7, "200 to 250": 5, "250 to 300": 3, "over 300": 3}, "percent_of_heat_by_branch": {"1": 22, "2": 28, "3": 16, "4": 3, "5": 2, "6": 1, "7 to 30": 28}, "modes_that_carry_the_most_heat": [{"branch": 2, "at": "q = (1/7, 0, −1/9)", "equivalent_wavevectors": 2, "frequency_cm-1": 16, "speed_km_per_s": 2.9, "lifetime_ps": 98, "percent_of_heat": 2.2}, {"branch": 2, "at": "q = (1/7, 0, 0)", "equivalent_wavevectors": 2, "frequency_cm-1": 17, "speed_km_per_s": 2.5, "lifetime_ps": 110, "percent_of_heat": 2.1}, {"branch": 3, "at": "q = (0, 1/7, 0)", "equivalent_wavevectors": 2, "frequency_cm-1": 22, "speed_km_per_s": 3.8, "lifetime_ps": 60, "percent_of_heat": 1.7}, {"branch": 2, "at": "q = (1/7, 1/7, −1/9)", "equivalent_wavevectors": 4, "frequency_cm-1": 19, "speed_km_per_s": 2.5, "lifetime_ps": 57, "percent_of_heat": 1.6}, {"branch": 3, "at": "q = (1/7, 1/7, −1/9)", "equivalent_wavevectors": 4, "frequency_cm-1": 40, "speed_km_per_s": 4.3, "lifetime_ps": 18, "percent_of_heat": 1.5}, {"branch": 1, "at": "q = (1/7, 0, −1/9)", "equivalent_wavevectors": 2, "frequency_cm-1": 16, "speed_km_per_s": 2.4, "lifetime_ps": 94, "percent_of_heat": 1.4}, {"branch": 3, "at": "q = (1/7, 0, −1/9)", "equivalent_wavevectors": 2, "frequency_cm-1": 34, "speed_km_per_s": 5.1, "lifetime_ps": 20, "percent_of_heat": 1.4}, {"branch": 1, "at": "q = (1/7, 1/7, 0)", "equivalent_wavevectors": 4, "frequency_cm-1": 17, "speed_km_per_s": 1.8, "lifetime_ps": 86, "percent_of_heat": 1.3}], "heat_capacity_weighted_anharmonic_linewidth_percent_of_frequency": 1.7, "cubic_forces_at_classical_thermal_displacements_percent_of_harmonic": 21, "four_phonon_percent_of_heat_carrying_phonons_scattering": 17, "tunnelling_percent_of_conductivity": 4}, "ground_state": {"method": "r²SCAN+U", "program": "dft", "energy_above_hull_meV_per_atom": 168, "magnetic_order": "antiferromagnetic"}, "notes_on_the_results": {"notes": ["The direction of the lowest principal value lies along b.", "The conductivity would be 24% higher without four-phonon scattering, and 1% lower in the relaxation-time approximation.", "Our own correction for the longest sound waves, which phono3py's mesh samples poorly, gives 9% of the conductivity.", "Tunnelling isn't calculated again for the mean values without four-phonon scattering, with one isotope of each element and in grains, but is held at 0.21 W/(m K).", "By the fitted force constants, the lowest optical mode at Γ is 73 cm⁻¹, with 86% of its kinetic energy on Cu (54% on Cu1 and 32% on Cu2); and the lowest mode of the waves that double the cell, at the zone-boundary point q = (1, 0, 0) ≡ (0, 1, 0), is 17 cm⁻¹, moving the atoms mostly along a, with 44% of its kinetic energy on Ni, 38% on Cu (38% on Cu1) and 18% on O. Under 40 cm⁻¹ the fit can be off by tens of cm⁻¹, and can hide a weak instability.", "In its harmonic spectrum, by frozen waves, a mode at Γ or on the zone's boundary is too soft, beside the calculation's noise, to be sure of its frequency or that it's real.", "The remaining notes are on the crystal's structure and ground state.", "Another structure of this formula, one built by analogy with a form of Ag₂NiO₂, in space group R-3m, lies 8 meV per atom below the crystal."]}, "run_times": {"this_property": ["Drawing of randomly displaced supercells: 2 s on 4 vCPUs (AMD EPYC).", "r²SCAN+U single point, 58 runs (spin-polarised): from 30 s (60 atoms, 6 k-points) to 5.0 min (100 atoms, 12 k-points) on 16 vCPUs, summing to 90 min.", "r²SCAN+U single point, 10 runs (spin-polarised): from 3.0 min (100 atoms, 6 k-points) to 5.4 min (80 atoms, 2×2×2 k-mesh) on 4 vCPUs, summing to 40 min.", "r²SCAN+U single point, 6 runs (spin-polarised): from 4 s (80 atoms, 2×2×2 k-mesh) to 6 s (100 atoms, 2×2×2 k-mesh) on one H100 GPU, summing to 30 s.", "PBEsol+U single point, 3 runs (20 atoms, spin-polarised): from 22 s (36 k-points) to 55 s (192 k-points) on 4 vCPUs, summing to 2.1 min.", "PBEsol+U relaxation (20 atoms, 72 k-points, spin-polarised, 6 steps): 65 s on 4 vCPUs (Intel Xeon Gold 6455B).", "PBEsol+U single point with band energies (20 atoms, 150 k-points, bands at 174 k-points, spin-polarised): 46 s on 16 vCPUs (Intel Xeon).", "PBEsol+U single point with band energies, 2 runs (20 atoms, 150 k-points, spin-polarised): 99 s (bands at 9 k-points) and 1.7 min (bands at 19 k-points) on 4 vCPUs (Intel Xeon).", "PBEsol+U DFPT permittivity and Born charges with their ground state (20 atoms, 150 k-points, 600-point k-mesh for the field's response in a reduced basis, spin-polarised): 14 min on 32 vCPUs (AMD EPYC).", "phono3py and FourPhonon, phonon Boltzmann transport with three-phonon scattering and randomly sampled four-phonon processes, after a fit of force constants to given forces (10 atoms, 882 three-phonon q-points): 6.4 min on 16 vCPUs (AMD EPYC).", "Together these used 36 vCPU-hours and 30 s of an H100."]}}